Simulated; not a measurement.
{"formula": "Sc6AsSe2S3", "space_group": "C2/m", "property": "electric field gradients and quadrupole couplings", "method": {"name": "r²SCAN", "program": "dft", "known_error": "In our tests on 74 crystals, 83 quadrupole couplings of various elements lay typically 10% from the measured ones, and within 25% four times in five, though small ones can be far off."}, "notes": ["The gradients are for atoms at rest. Vzz is the tensor's principal value of largest size. A coupling is the size of eQVzz/h, for the isotope's tabulated quadrupole moment Q (Stone, IAEA, INDC(NDS)-0833, 2021). A site's number counts its element's sites in the structure's order."], "caution": "Some of these results are doubtful; see the notes after them.", "values": {"sites": {"Sc1": {"Vzz_1e21_V_per_m2": -1.22, "asymmetry": 0.13, "isotope": "45Sc", "quadrupole_coupling_size_MHz": 6.48, "highest_NQR_line_MHz": 1.39}, "Sc2": {"Vzz_1e21_V_per_m2": -1.23, "asymmetry": 0.12, "isotope": "45Sc", "quadrupole_coupling_size_MHz": 6.52, "highest_NQR_line_MHz": 1.4}, "As": {"Vzz_1e21_V_per_m2": -0.4, "asymmetry": 0.45, "Vzz_axis": "at 23° to its shortest bond (to Sc)", "isotope": "75As", "quadrupole_coupling_size_MHz": 2.99, "highest_NQR_line_MHz": 1.54}, "Se": {"Vzz_1e21_V_per_m2": 2.0, "asymmetry": 0.03}, "S1": {"Vzz_1e21_V_per_m2": 1.4, "asymmetry": 0.69, "isotope": "33S", "quadrupole_coupling_size_MHz": 2.35, "highest_NQR_line_MHz": 1.27}, "S2": {"Vzz_1e21_V_per_m2": -1.07, "asymmetry": 0.56, "isotope": "33S", "quadrupole_coupling_size_MHz": 1.8, "highest_NQR_line_MHz": 0.946}}}, "structure": {"cell": {"a": 6.526, "b": 11.316, "c": 6.555, "beta": 109.41}, "sites": [["Sc", "4i", 0.2309, 0, 0.73], ["Sc", "8j", 0.2494, 0.3386, 0.7304], ["As", "2a", 0, 0, 0], ["Se", "4g", 0, 0.3339, 0], ["S", "2d", 0, 0.5, 0.5], ["S", "4h", 0, 0.1702, 0.5]], "relaxed_in": "r²SCAN", "starting_structure": "a calculated one from the Alexandria database"}, "ground_state": {"method": "r²SCAN", "program": "dft", "energy_above_hull_meV_per_atom": 28, "magnetic_order": "none"}, "notes_on_the_results": {"notes": ["At As, a coarser mesh of k-points changes the gradient by 11%.", "By Löwdin's projections, As's p orbital along the axis of Vzz holds 1.40 electrons, and the two across it 1.40 each on average. These counts move charge from anions to cations, so they compare only between sites with like neighbours, and to about 0.03 electron. In our tests an imbalance of under 0.2 electron followed the gradient poorly.", "At Sc1, Sc2, Se, S1 and S2, a coarser mesh of k-points may change the gradient by up to a quarter, or by 0.04 × 10²¹ V/m² where it is small."]}, "run_times": {"this_property": ["r²SCAN single point with electric field gradients, 2 runs (12 atoms): 14 s (448 k-points) and 26 s (840 k-points) on 16 vCPUs (AMD EPYC).", "r²SCAN single point (12 atoms, 448 k-points): 23 s on 16 vCPUs (AMD EPYC).", "Together these used 17 vCPU-minutes."]}}